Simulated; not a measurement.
{"formula": "ScAsSe", "space_group": "Pnma", "property": "effective masses", "method": {"name": "r²SCAN without spin–orbit coupling or phonons, as the bare bands' conductivity masses, averaged over each edge's carriers at 300 K", "program": "The DFT code and BoltzTraP2 26.3.1"}, "notes": ["A carrier's mass is the harmonic mean over directions.", "The distance to the next band is the least at one k-point, among the states within 0.1 eV of the edge.", "Coordinates of k are in the reciprocal axes of the conventional cell."], "caution": "Some of these results are doubtful; see the notes after them.", "structure": {"cell": {"a": 6.941, "b": 3.717, "c": 9.21}, "sites": [["Sc", "4c", 0.2229, 0.25, 0.164], ["As", "4c", 0.1069, 0.25, 0.4592], ["Se", "4c", 0.076, 0.25, 0.8462]], "relaxed_in": "r²SCAN", "starting_structure": "a calculated one from the Alexandria database"}, "values": {"electron_mass_mₑ": 0.5, "electron_masses_by_direction_mₑ": {"along a": 0.37, "along b": 0.59, "along c": 0.64}, "electron_density_of_states_mass_mₑ": 0.5, "effective_density_of_conduction_states_at_300_K_per_cm3": 8.9e+18, "conduction_bottom_at": "Γ", "distance_to_the_next_conduction_band_eV": 0.63, "hole_mass_mₑ": 0.4, "hole_masses_by_direction_mₑ": {"along b": 0.27, "along a": 0.29, "along c": 2.3}, "hole_density_of_states_mass_mₑ": 1.0, "effective_density_of_valence_states_at_300_K_per_cm3": 2.5e+19, "valence_top_at": "near k = (0.34, 0, 0)", "distance_to_the_next_valence_band_eV": 0.0}, "ground_state": {"method": "r²SCAN", "program": "dft", "energy_above_hull_meV_per_atom": 87, "magnetic_order": "none"}, "notes_on_the_results": {"notes": ["The gap of these bands, 0.19 eV, is well under HSE06's with spin–orbit coupling, 0.41, so a light band's mass is probably too light.", "The remaining notes are on the crystal's structure and ground state.", "Another structure of this formula, one built by analogy in space group P4/nmm, lies 24 meV per atom below the crystal.", "In r²SCAN, a gap as narrow as this crystal's is often half the real one, or less."], "on_the_method": {"known_error": "These bands' gap is far from HSE06's, which our tests don't cover, and a light band's mass can then be off by a factor of two or more."}}, "run_times": {"this_property": ["r²SCAN single point with band energies, 2 runs (12 atoms, 108 k-points): 15 s (bands at 1 k-point) and 17 s (bands at 54 k-points) on 4 vCPUs (AMD EPYC).", "r²SCAN single point with band energies, 5 runs (12 atoms, 108 k-points): from 13 s (bands at 250 k-points) to 16 s (bands at 320 k-points) on 16 vCPUs (AMD EPYC), summing to 73 s.", "BoltzTraP2, band interpolation and Boltzmann transport (12 atoms, 4 bands, 661 irreducible k-points): 17 s on 4 vCPUs (Intel Xeon).", "Together these used 23 vCPU-minutes."]}}